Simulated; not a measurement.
{"formula": "Ni3Si", "space_group": "Pm-3m", "property": "the elastic constants, and the bulk, shear and Young's moduli", "method": {"name": "small strains, starting from the crystal as relaxed in rVV10", "program": "VASP 6.6.1", "run_in": "rVV10", "as_run": ["VASP strained the relaxed crystal, in rVV10."], "in_general": "The cell is strained slightly along each independent direction, its atoms are relaxed, and the elastic constants are read from the stresses, in the ground state's own method and magnetic order. The moduli are Hill's means for a dense polycrystal at 0 K. They say how a perfect crystal gives at first, and nothing of when it yields or breaks. Our DFT code, VASP or ABINIT gives the forces and stresses, and our own scripts fit the constants to them. Outside our DFT code they also relax the atoms, and they correct VASP's stress for its cutoff."}, "notes": ["VASP strained the relaxed crystal, in rVV10."], "values": {"bulk_modulus_in_GPa": 211, "shear_modulus_in_GPa": 101, "Young's_modulus_in_GPa": 262}, "structure": {"cell": {"a": 3.524}, "sites": [["Ni", "3c", 0, 0.5, 0.5], ["Si", "1a", 0, 0, 0]], "relaxed_in": "rVV10", "starting_structure": "a calculated one from the Materials Project"}, "notes_on_the_results": {"notes": ["Elastic constants in GPa (atoms relaxed under strains of about 2%): C₁₁ = 305, C₁₂ = 164, C₄₄ = 129.", "A polycrystal, by Hill's mean: bulk modulus 211 GPa, shear modulus 101 GPa, Young's modulus 262 GPa, Poisson's ratio 0.29."]}, "run_times": {"this_calculation": ["The learned potential PET-OMat, finite-difference Hessian to precondition DFT's relaxation, 2 runs (4 atoms): 1 s each on 4 vCPUs (AMD EPYC).", "VASP, rVV10 relaxation in a fixed cell for the elastic constants, 2 runs (4 atoms, 21×21×21 k-mesh, 1 step): 5.1 to 6.2 min each on 16 vCPUs (Intel Xeon).", "Together these used 3.0 vCPU-hours."]}}